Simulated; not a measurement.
{"formula": "Te2Se", "space_group": "Pnnm", "property": "electric field gradients and quadrupole couplings", "method": {"name": "r²SCAN+rVV10", "program": "dft", "known_error": "In our tests on 74 crystals, 83 quadrupole couplings of various elements lay typically 10% from the measured ones, and within 25% four times in five, though small ones can be far off."}, "notes": ["The gradients are for atoms at rest. Vzz is the tensor's principal value of largest size.", "Spin–orbit coupling is left out, which can move the gradients at and beside Te. In our tests it moved some heavy elements' by next to nothing, and Bi's in Bi₂Se₃ by over half.", "The remaining notes are on the crystal's structure and ground state.", "The ground state's two gaps alone don't show whether spin–orbit coupling has inverted the bands.", "With spin–orbit coupling a gap in r²SCAN+rVV10 is usually too narrow, unless the bands are inverted, so it needn't be nearer the real one than the gap without."], "caution": "The crystal's structure or ground state is in some doubt; see the notes after the results.", "values": {"sites": {"Te": {"Vzz_1e21_V_per_m2": 41.0, "asymmetry": 0.09}, "Se": {"Vzz_1e21_V_per_m2": -62.4, "asymmetry": 0.07, "Vzz_axis": "at 89° to its shortest bond (to Te)"}}}, "structure": {"cell": {"a": 5.036, "b": 9.794, "c": 3.962}, "sites": [["Te", "4g", 0.1618, 0.3868, 0], ["Se", "2a", 0, 0, 0]], "relaxed_in": "r²SCAN+rVV10", "starting_structure": "a calculated one from the Alexandria database"}, "ground_state": {"method": "r²SCAN+rVV10", "program": "dft", "energy_above_hull_meV_per_atom": 112, "magnetic_order": "none"}, "notes_on_the_results": {"notes": ["Among the atoms of Se, Vzz lies along 2 different directions.", "By Löwdin's projections, Se's p orbital along the axis of Vzz holds 1.87 electrons, and the two across it 1.15 each on average. These counts move charge from anions to cations, so they compare only between sites with like neighbours, and to about 0.03 electron. In our tests such counts followed large changes of a gradient, but not always those of about 10%.", "The remaining notes are on the crystal's structure and ground state.", "The crystal lies 112 meV per atom above another structure of this formula, one from our own calculations in space group C2, whose strongest bonds, judged by their lengths, form chains.", "In r²SCAN+rVV10, a gap as narrow as this crystal's is often half the real one, or less."]}, "run_times": {"this_property": ["r²SCAN+rVV10 single point with electric field gradients (6 atoms, 210 k-points): 13 s on 4 vCPUs (AMD EPYC).", "r²SCAN+rVV10 single point (6 atoms, 210 k-points): 17 s on 4 vCPUs (AMD EPYC).", "Together these used 2.0 vCPU-minutes."]}}